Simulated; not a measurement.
{"formula": "BaPu(BO3)2", "space_group": "R-3", "property": "magnetic ground state among collinear orders", "method": {"name": "r²SCAN+U (U = 1 eV on Pu)", "program": "dft", "known_error": "Our tests don't give its error for the magnetic order of a compound of Np or Pu, and it can choose the wrong order, or give one to a crystal that really has none."}, "notes": ["The moments are spins alone, and a site's is that within a sphere whose radius is about 0.4 of its atom's shortest bond.", "The values with spin–orbit coupling rest on a further run, with no atom moved and the spins started along c. All the others leave it out. A small change in an actinide's spin doesn't show that the coupling matters little.", "The moments on plutonium are the spins alone, without the orbital moment, which opposes the spin and is usually as large or larger. The real moments on plutonium, and their order, may be quite different, or they may vanish."], "caution": "Some of these results are doubtful; see the notes after them.", "structure": {"cell": {"a": 5.262, "c": 17.959}, "sites": [["Ba", "3a", 0, 0, 0], ["Pu", "3b", 0, 0, 0.5], ["B", "6c", 0, 0, 0.241], ["O", "18f", 0.0458, 0.4432, 0.9089]], "relaxed_in": "r²SCAN+U (U = 1 eV on Pu)", "starting_structure": "a calculated one from the Alexandria database"}, "values": {"magnetic_order": "ferromagnetic", "kind_of_order_is_decided_in_this_method": false, "net_moment_μB_per_formula_unit": 4.0, "magnetisation_T": 0.32, "site_moments_μB": {"Pu": 3.61}, "with_spin_orbit": {"sizes_of_spin_moments_μB": {"Pu": 3.44}, "net_spin_moment_μB_per_formula_unit": 3.85}, "without_it_on_the_same_k_points": {"sizes_of_spin_moments_μB": {"Pu": 3.61}, "net_spin_moment_μB_per_formula_unit": 4.0}, "list_of_orders": [{"order": "spins opposed in none of the Pu–Pu pairs at 5.26 Å and all at 6.71 Å", "energy_meV_per_magnetic_atom": -0.4}, {"order": "parallel spins", "energy_meV_per_magnetic_atom": 0}, {"order": "spins opposed in 2/3 of the Pu–Pu pairs at 5.26 Å and 1/3 at 6.71 Å", "energy_meV_per_magnetic_atom": 1.9}, {"order": "spins opposed in 2/3 of the Pu–Pu pairs at 5.26 Å and 2/3 at 6.71 Å", "energy_meV_per_magnetic_atom": 1.9}]}, "ground_state": {"method": "r²SCAN+U", "program": "dft", "energy_above_hull_meV_per_atom": 57}, "notes_on_the_results": {"notes": ["By their coarse meshes of k-points, the list's energies can be several meV off.", "The magnetic order is undecided, since the lowest states are too close to rank with confidence. One of them has opposed spins and no net moment, and the values are for another.", "This is the lowest state found from five collinear starts. The list's distances and energies, per Pu, are from rougher runs with fewer k-points, on the structure relaxed from parallel spins. With the full k-points, and relaxed only where that promised a gain, the best other state lies within 0.1 meV per Pu of it. In the rougher runs, an opposed order at +1.9 meV per Pu has a gap in r²SCAN+U that is 0.28 eV wider than parallel spins'. The list leaves out further states, from +1.9 up.", "The electrons with a U may settle in several states, and this is the lowest that a search found in this cell."]}}